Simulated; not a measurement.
{"formula": "SrPt2In5", "space_group": "Immm", "property": "plasma frequency and Fermi velocity", "method": {"name": "r²SCAN", "program": "The DFT code and BoltzTraP2 26.3.1", "known_error": "In our tests on 28 metals, its plasma frequencies missed the measured ones by 13% in the median and were mostly too high, most of all in the magnets Fe and FeSn, at 1.7 and 2.6 times the measured."}, "notes": ["BoltzTraP2 interpolated the bands from 188 irreducible k-points. The sums over the Fermi surface are at 300 K, without spin–orbit coupling. The plasma frequency is Drude's, unscreened. All electrons are taken to have one mean free path λ, which isn't calculated. Correlations that make electrons heavier are left out."], "structure": {"cell": {"a": 4.359, "b": 8.067, "c": 10.746}, "sites": [["Sr", "2a", 0, 0, 0], ["Pt", "4j", 0.5, 0, 0.255], ["In", "2d", 0.5, 0, 0.5], ["In", "8l", 0, 0.1948, 0.3469]], "relaxed_in": "r²SCAN", "starting_structure": "a calculated one from the Alexandria database"}, "values": {"plasma_frequency_eV": 4.57, "rms_fermi_velocity_1e5_m_per_s": 8.64, "resistivity_times_mean_free_path_1e-16_ohm_m2": 21.5, "lowest_plasma_frequency_eV": 4.08, "highest_plasma_frequency_eV": 5.07, "resistivity_times_mean_free_path_along_best_axis_1e-16_ohm_m2": 17.0, "resistivity_times_mean_free_path_along_worst_axis_1e-16_ohm_m2": 28.1}, "ground_state": {"method": "r²SCAN", "program": "dft", "energy_above_hull_meV_per_atom": 24, "magnetic_order": "none"}, "notes_on_the_results": {"notes": ["The plasma frequency is 5.07 eV along a, 4.50 along c and 4.08 along b, with a root mean square of 4.57. On their own k-mesh, these sums have 0.25 states per eV and atom at the Fermi level.", "The resistivity times λ is 17.0 × 10⁻¹⁶ Ω m² along a, 22.0 along c and 28.1 along b, with a harmonic mean of 21.5."]}, "run_times": {"this_property": ["r²SCAN single point with band energies (8 atoms, 288 k-points, bands at 78 k-points): 19 s on 4 vCPUs (AMD EPYC).", "r²SCAN single point with band energies, 2 runs (8 atoms, 288 k-points): 13 s (bands at 188 k-points) and 20 s (bands at 320 k-points) on 16 vCPUs (AMD EPYC).", "BoltzTraP2, band interpolation and Boltzmann transport, 2 runs (8 atoms, 4 bands): 8 s (78 irreducible k-points) and 8 s (188 irreducible k-points) on 4 vCPUs (AMD EPYC).", "Together these used 11 vCPU-minutes."]}}